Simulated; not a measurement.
{"formula": "ZrC", "space_group": "Fm-3m", "property": "surface energy and work function", "of": {"face": "(1 1 0)", "termination": "ZrC, with ZrC at 1.67 Å beneath it as cut"}, "method": {"name": "r²SCAN on a slab", "program": "dft", "known_error": "In our r²SCAN tests, work functions were 0.2 eV too low on average and up to 0.7 (37 faces of 16 crystals), and five elements' mean surface energies within 21% of measurement; compounds' are untested."}, "notes": ["The surface stress is rough: in our test on one face of a metal, it went from 0.8 to 1.9 N/m with the mesh and the thickness.", "The cut breaks 38.2 Zr–Zr (3.33 Å) and 25.5 Zr–C (2.36 Å) bonds per nm², for the two new faces together.", "The slab is bare and stoichiometric. A learned potential (PET-OMat) chose its cut and starting positions, from which r²SCAN relaxed it. A reconstruction may have been missed, and no other thickness was tried."], "values": {"surface_energy_J_per_m2": 3.46, "work_function_eV": 3.36, "tensile_surface_stress_averaged_over_directions_N_per_m": 1.3, "outer_atoms_move_out_from_slab_middle_A": {"C": -0.1, "Zr": -0.14}}, "measured": ["Measured on ZrC (Fm-3m): mean surface energy 0.9 J/m².", "Measured on ZrC (Fm-3m): work function 3.8 eV.", "Measured on ZrC (Fm-3m): work function 3.9 eV."], "structure": {"cell": {"a": 4.711}, "sites": [["Zr", "4a", 0, 0, 0], ["C", "4b", 0.5, 0.5, 0.5]], "relaxed_in": "r²SCAN", "starting_structure": "a measured one from the Crystallography Open Database", "slab": {"atoms": 18, "thickness_A": 15.0, "surface_cell": {"a": 3.33, "b": 4.71, "gamma": 90.0}}}, "ground_state": {"method": "r²SCAN", "program": "dft", "energy_above_hull_meV_per_atom": 0, "magnetic_order": "none"}, "notes_on_the_results": {"notes": ["Another cut of this face gives 2.59 J/m²."]}, "run_times": {"this_property": ["The learned potential PET-OMat, first guess at the structure, which DFT may not use (2 atoms): 9 s on 4 vCPUs (AMD EPYC).", "The learned potential PET-OMat, screening and relaxations of candidate slabs, 3 runs (at most 112 atoms): from 18 s (1 face) to 34 s (7 faces) on 16 vCPUs, summing to 74 s.", "r²SCAN relaxation in a fixed cell, 4 runs (cell with vacuum, 5 steps): from 20 s (14 atoms, 121 k-points) to 4.2 min (36 atoms, 48 k-points) on 16 vCPUs (AMD EPYC), summing to 6.9 min.", "r²SCAN single point, 5 runs: from 12 s (14 atoms, 289 k-points, cell with vacuum) to 59 s (4 atoms, 4,080 k-points) on 4 vCPUs, summing to 2.6 min.", "r²SCAN single point, 3 runs (cell with vacuum): from 29 s (18 atoms, 204 k-points) to 80 s (36 atoms, 108 k-points) on 16 vCPUs (AMD EPYC), summing to 2.4 min.", "Together these used 3.0 vCPU-hours.", "These runs were for 4 cuts of its faces together."]}}